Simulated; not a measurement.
{"subject": "Segregation of Zr to the coincidence interface of Cu(111) with Ta-terminated WC-type TaN(0001)", "series": ["Guests at the coincidence interface of Cu(111) with Ta-terminated WC-type TaN(0001), in which the guest changes", "Zr at the interfaces of Cu (fcc), in which the other material or the faces that meet changes"], "method": "Plane-wave PAW r²SCAN, at a cutoff of 510 eV, with no spin–orbit coupling, zero-point energy or entropy. The periodic cell has 147 sites and one guest for every 0.66 nm² of the interface, 8.8 Å from its images. Its size is fixed, and its second interface, whose atoms are held, is 14.7 Å away across the Cu. The learned potential PET-MAD proposed forms at the interface from 19 starts. r²SCAN relaxed 4 of those forms, mostly the likeliest to be lowest. The perfect crystal, in a cell of 108 sites, was searched likewise. The starts had the guest both on sites and in holes, and an atom that it replaces goes to the perfect crystal. A guest beside a vacancy wasn't tried, and a large one may lie lower there. Nor was it tried on the sites of the TaN or inside that, where it may lie lower. Relaxations ran to 0.015 eV/Å, looser than the program's default, on 6 k-points with a Gaussian smearing of 0.25 eV. Each energy is a single point on 33 k-points, at a smearing of 0.15 eV, with a search for lower electronic states, extrapolated to no smearing. In those the program solves a few k-points and interpolates to the rest, which isn't its default, and the search's trials take a coarser mesh. The other cells' meshes are about as dense. The other methods are such single points on r²SCAN's lowest structures, scaled to their own volume of Cu: PBEsol (480 eV, lengths × 0.9964) and RPBE (480 eV, lengths × 1.0269). Neighbours are an element's atoms up to 1.25 times as far as its nearest. A segregation energy is a form's energy less that of the guest's lowest form in the perfect crystal, so a negative one means that the interface binds it. Whether the guest would dissolve or precipitate isn't tested.", "known_errors": "In our tests on 6 cases at interfaces, twice the area moved the lowest segregation energy by 0.04 eV on average (8% of the mean size, and at most 0.11 eV), and the change in the work of separation by 0.07 eV on average (8% of the mean size, and at most 0.18 eV). Harder searches on other potentials found a form over 0.05 eV lower, in the bulk or at the interface, in none of 20 random cases, and on the faces in 4 of 20. None of those tests had a compound wire or SiO2. ", "lab_check": "Too few measurements could be compared to pass or fail our segregation energies at interfaces. Against the only one, a loosely measured enthalpy at Al's interface with Al₂O₃, r²SCAN bound the guest too weakly, by 57% of the measured size.", "clean_interface": {"method": "r²SCAN", "surface_cells_of_wire_and_partner": [4, 3], "angle_between_their_shortest_lattice_vectors_deg": 30.0, "wire_strain_percent": 0, "partner_principal_strains_percent": [-0.6, -0.6], "wire_thickness_A": 14.7, "partner_thickness_A": 11.0, "wire_atoms_in_a_full_layer": 12, "wire_atoms_added_at_the_interface": 0, "wires_outer_layers": [{"atoms": 12, "spacing_from_the_partners_first_layer_A": 2.31}], "pairs_across_the_interface": {"Cu-N": {"shortest_A": 3.84}, "Cu-Ta": {"shortest_A": 2.54, "within_3.62_A": {"pairs_per_nm2": 54.2, "mean_A": 2.9}}}, "work_of_separation_J_m2": 3.86, "work_of_parting_one_layer_within_the_wire_J_m2": 3.1, "found_by": "learned potentials' searches over translations and the number of the wire's atoms, with the lowest forms relaxed in r²SCAN. The orientation and termination were chosen, and the interface was kept sharp."}, "in_the_perfect_crystal": [{"form": "in place of Cu", "r²SCAN": {"site_without_the_guest": {"neighbours": "12 Cu at a mean 2.53 Å", "Voronoi_volume_A3": 11.4}, "guest_to_neighbours_A": {"Cu": [2.63, 2.63, 2.63, 2.63, 2.63, 2.63, 2.63, 2.63, 2.63, 2.63, 2.63, 2.63]}, "guest_Voronoi_volume_A3": 12.9, "largest_move_of_the_host_A": 0.11, "guest_Bader_charge_e": 1.51, "guest_Hirshfeld_moment_muB": 0.0}, "PBEsol": {"guest_Hirshfeld_moment_muB": 0.0}, "RPBE": {"guest_Hirshfeld_moment_muB": 0.0}}], "at_the_interface": [{"form": "in place of Cu, 1.2 Å from the plane (the roomiest site)", "such_places_per_nm2": 13.55, "r²SCAN": {"site_without_the_guest": {"neighbours": "9 Cu at a mean 2.54 Å and 3 Ta at a mean 2.93 Å", "Voronoi_volume_A3": 12.6}, "guest_to_neighbours_A": {"Cu": [2.53, 2.57, 2.65, 2.65, 2.66, 2.67, 2.68, 2.69, 2.69], "Ta": [2.68, 3.23, 3.34]}, "guest_Voronoi_volume_A3": 14.2, "largest_move_of_the_host_A": 0.36, "guest_Bader_charge_e": 1.34, "guest_Hirshfeld_moment_muB": 0.0, "segregation_energy_eV": -0.26}, "PBEsol": {"guest_Hirshfeld_moment_muB": 0.0}, "RPBE": {"guest_Hirshfeld_moment_muB": 0.0}}, {"form": "in place of Cu, 3.2 Å from the plane (the tightest site)", "such_places_per_nm2": 4.52, "r²SCAN": {"site_without_the_guest": {"neighbours": "12 Cu at a mean 2.53 Å", "Voronoi_volume_A3": 11.5}, "guest_to_neighbours_A": {"Cu": [2.59, 2.59, 2.6, 2.65, 2.65, 2.65, 2.66, 2.66, 2.66, 2.66, 2.66, 2.66]}, "guest_Voronoi_volume_A3": 13.0, "largest_move_of_the_host_A": 0.16, "guest_Bader_charge_e": 1.51, "guest_Hirshfeld_moment_muB": 0.0, "segregation_energy_eV": -0.14}}, {"form": "in place of Cu, 3.2 Å from the plane", "such_places_per_nm2": 13.55, "r²SCAN": {"site_without_the_guest": {"neighbours": "12 Cu at a mean 2.53 Å", "Voronoi_volume_A3": 11.5}, "guest_off_that_site_A": 0.51, "guest_to_neighbours_A": {"Cu": [2.61, 2.62, 2.64, 2.64, 2.67, 2.68, 2.7, 2.72, 2.74, 2.87, 2.88, 2.88, 2.94, 2.97]}, "guest_Voronoi_volume_A3": 14.0, "largest_move_of_the_host_A": 0.96, "guest_Bader_charge_e": 1.59, "guest_Hirshfeld_moment_muB": 0.0, "segregation_energy_eV": -0.08}}, {"form": "in place of Cu, 1.1 Å from the plane", "such_places_per_nm2": 4.52, "r²SCAN": {"site_without_the_guest": {"neighbours": "9 Cu at a mean 2.54 Å and 3 Ta at a mean 2.82 Å", "Voronoi_volume_A3": 12.3}, "guest_off_that_site_A": 0.45, "guest_to_neighbours_A": {"Cu": [2.52, 2.6, 2.61, 2.62, 2.62, 2.69, 2.71, 2.71, 2.74], "Ta": [2.8, 3.02, 3.18]}, "guest_Voronoi_volume_A3": 14.3, "largest_move_of_the_host_A": 0.87, "guest_Bader_charge_e": 1.37, "guest_Hirshfeld_moment_muB": 0.0, "segregation_energy_eV": 0.25}}], "lowest_form": {"segregation_energy_eV": {"r²SCAN": -0.26, "PBEsol": -0.19, "RPBE": -0.38}, "agreement": "The methods agree on the sign. In r²SCAN, PBEsol and RPBE the interface binds the guest. They span 0.19 eV, or 50% of the largest."}, "cohesion": {"method": "The cell is parted between its two materials by 13 Å of vacuum, with a dipole correction, and relaxed. The change in the work of separation is the guest's energy on the faces less that in its lowest form at the interface (Rice and Wang's measure), so a positive one strengthens it and a negative one embrittles it. This is ideal brittle parting, with no plasticity, and it matters only as far as the guest gathers there. r²SCAN relaxed 4 of the potential's forms on the faces. The two materials stay joined at the cell's second interface.", "lab_check": "This sort missed its lab check, of the sign of a guest's effect on adhesion. With the guest in the lowest form that counted on either face, r²SCAN (in some cases r²SCAN+rVV10) had the right sign in 12 of 13 cases where it lowers a measured adhesion, and in 6 of 11 where it raises one (3 of 11 before we found values on oxides' faces unsound, and stopped counting them). With the guest kept on the wire's face those were 9 of 13 and 9 of 11. Most of the measurements are loose, and a bare face can be far more reactive than a real one.", "doubts": ["Some of these results are doubtful; see the notes after them."], "with_the_guest_on_the_face_of_the_wire": {"form": "in place of Cu, 0.5 Å beyond the outermost plane of the face of Cu", "r²SCAN": {"site_without_the_guest": {"neighbours": "9 Cu at a mean 2.52 Å"}, "guest_off_that_site_A": 0.46, "guest_to_neighbours_A": {"Cu": [2.64, 2.64, 2.64, 2.64, 2.64, 2.64, 2.84, 2.84, 2.84]}, "largest_move_of_the_host_A": 0.09, "guest_Bader_charge_e": 1.45, "guest_Hirshfeld_moment_muB": 0.0, "change_in_work_function_eV": -0.44, "segregation_energy_eV": -0.37}, "PBEsol": {"guest_Hirshfeld_moment_muB": 0.0}, "RPBE": {"guest_Hirshfeld_moment_muB": 0.0}, "change_in_work_of_separation_eV_per_guest": {"r²SCAN": -0.1, "PBEsol": -0.12, "RPBE": 0.38}, "at_this_coverage": {"r²SCAN": {"J_m2": -0.02, "percent_of_the_clean_work": -0.6}}, "agreement": "The methods disagree on the sign. In r²SCAN and PBEsol it lowers the work of this parting, which isn't the easiest. In RPBE it raises the work of this parting, which isn't the easiest. They span 0.50 eV, or 132% of the largest."}, "with_the_guest_on_the_face_of_the_other_material": {"form": "added, 2.2 Å beyond the outermost plane of the face of TaN", "r²SCAN": {"guest_to_neighbours_A": {"Ta": [2.8, 2.8, 2.8]}, "largest_move_of_the_host_A": 0.04, "guest_Bader_charge_e": 0.46, "guest_Hirshfeld_moment_muB": 1.35, "change_in_work_function_eV": -1.66, "segregation_energy_eV": -0.68}, "PBEsol": {"guest_Hirshfeld_moment_muB": 1.16}, "RPBE": {"guest_Hirshfeld_moment_muB": 1.28}, "change_in_work_of_separation_eV_per_guest": {"r²SCAN": -0.42, "PBEsol": 0.2}, "at_this_coverage": {"r²SCAN": {"J_m2": -0.1, "percent_of_the_clean_work": -2.6}}}, "notes_on_the_results": {"doubts": ["In r²SCAN, on the faces, the cell without the guest is magnetic, which may be an artefact.", "The clean Cu parts more easily within itself, so this isn't where the joint would break, and its own atoms may also gain by staying on the other face."]}}, "structure": {"about": "The lowest form at the interface, relaxed in r²SCAN, in Å, from the guest outwards. The interface is normal to z.", "cell": [[7.585, 4.379, 0.0], [-7.585, 4.379, 0.0], [0.0, 0.0, 25.724]], "atoms": "Zr 0.00 0.00 0.00; Cu 1.26 2.19 0.11; Cu 1.23 0.70 -2.14; Cu 2.64 -0.20 0.14; Cu -1.46 0.68 -2.11; Cu -0.15 -1.58 -2.13; Cu 1.00 -2.48 0.07; Ta -0.58 -0.67 2.53; Cu -2.67 -0.23 0.10; Cu -1.65 2.12 0.10; Cu -1.41 -2.29 0.14; Ta 1.96 0.83 2.42; Ta -0.51 2.26 2.40; Cu -0.15 2.77 -1.96; Cu 2.34 -1.55 -1.96; Cu -2.64 -1.55 -2.01; Ta 2.00 -2.07 2.40; Ta -3.07 0.84 2.41; N 0.30 0.82 3.90; Cu -0.09 4.09 0.14; Cu 3.58 2.06 0.05; Cu 3.68 0.66 -2.03; Cu 2.41 2.87 -2.04; Ta -0.55 -3.55 2.41; Cu 1.14 -0.78 -4.12; Cu -0.13 1.41 -4.11; Ta -3.05 -2.09 2.40; Cu -1.40 -0.78 -4.12; N 0.31 -2.12 3.90; Cu -3.90 0.68 -2.04; Cu -3.99 2.06 0.12; N -2.26 -0.64 3.91; N 2.82 -0.64 3.88; N -2.22 2.27 3.87; Cu 2.44 1.43 -4.14; Cu 5.06 0.03 0.02; Cu -5.09 -0.01 0.00; Cu -0.12 -3.00 -4.13; Cu -2.68 1.44 -4.13; Ta 4.51 -0.66 2.40; N 2.83 2.28 3.88; N 0.30 3.74 3.87; Ta -0.55 -0.65 5.33; Cu 4.87 -1.50 -2.01; Cu 3.64 -0.78 -4.08; Cu 1.13 3.58 -4.08; Cu 2.39 -2.97 -4.07; Cu -3.91 -0.77 -4.09; Ta 1.98 0.81 5.31; Ta -0.54 2.27 5.30; Ta 1.99 -2.11 5.30; Ta -5.61 -0.65 2.39; Cu -0.13 -0.02 -6.16; N -4.76 0.82 3.86; Ta -3.08 0.82 5.30; Ta -0.54 -3.57 5.30; Ta -3.08 -2.11 5.30; Cu 4.95 1.41 -4.08; Cu 6.25 0.65 -2.02; Cu 2.41 -0.02 -6.16; Cu 1.14 2.17 -6.16; Cu 1.14 -2.21 -6.16; N 5.35 0.81 3.87; Cu -1.39 2.17 -6.15; Cu -1.39 -2.21 -6.16; Cu -2.66 -0.01 -6.15; Cu -6.46 0.61 -2.03; N 0.30 0.81 6.76; Ta 4.51 -0.65 5.30; N 0.30 -2.11 6.75; N -2.24 -0.65 6.76; N 2.83 -0.65 6.75; Cu 6.19 -0.79 -4.06; N -2.23 2.27 6.75; Cu 3.65 -2.21 -6.15; Cu 3.69 2.18 -6.16; N 2.83 2.27 6.75; N 0.30 3.73 6.75; Ta -5.60 -0.65 5.30; Cu 4.93 -0.02 -6.13; Cu -5.19 -0.02 -6.14; Ta -0.55 -0.65 8.20; N -4.76 0.81 6.75; Cu 1.13 0.74 -8.21; Cu -0.12 -1.46 -8.21; Cu -1.39 0.74 -8.21; Ta 1.98 0.80 8.20; Ta -0.55 2.27 8.20; N 5.35 0.81 6.75; Cu 2.40 -1.44 -8.21; Ta 1.98 -2.11 8.20; Cu -0.12 2.93 -8.21; Cu -2.65 -1.44 -8.21; Ta -3.07 0.81 8.20; Ta -0.55 -3.58 8.20; Ta -3.08 -2.11 8.20; Cu 3.67 0.74 -8.21; Cu 2.41 2.92 -8.20; Cu 1.14 -3.64 -8.21; Cu -3.93 0.74 -8.20; Ta 4.51 -0.65 8.19; N 0.29 0.80 9.62; Cu 7.45 -0.04 -6.16; Cu 4.93 -1.46 -8.20; N 0.30 -2.12 9.62; N -2.23 -0.65 9.62; Ta -5.60 -0.65 8.19; N 2.82 -0.65 9.62; N -2.23 2.26 9.62; N 2.83 2.26 9.62; Cu 6.18 0.74 -8.20; N 0.29 3.73 9.62; Cu 1.14 -0.69 -10.27; Cu -1.35 -0.70 -10.26; Cu -0.14 1.53 -10.26; Cu 2.38 1.46 -10.26; Cu -0.15 -2.92 -10.26; Cu -2.68 1.46 -10.26; N -4.76 0.80 9.62; Cu 2.39 -2.84 -10.25; Cu 3.71 -0.70 -10.26; Cu 1.18 3.68 -10.26; Cu -3.92 -0.69 -10.27; N 5.35 0.80 9.62; Ta -0.56 -0.68 11.09; Ta 1.97 0.82 11.09; Ta -0.52 2.26 11.09; Ta 2.01 -2.12 11.09; Cu 4.92 1.54 -10.26; Ta -3.09 0.82 11.09; Ta -0.56 -3.56 11.09; Ta -3.05 -2.12 11.09; Ta 4.50 -0.68 11.09; Cu 6.20 -0.69 -10.26; Cu -0.04 0.22 -12.32; Ta -5.62 -0.68 11.09; Cu 0.97 -2.12 -12.32; Cu 2.49 -0.08 -12.32; Cu -2.57 -0.08 -12.32; Cu 1.14 2.26 -12.36; Cu -1.39 -2.12 -12.36; Cu -1.56 2.26 -12.32; Cu 3.49 2.26 -12.32; Cu -0.04 4.30 -12.32; Cu 3.67 -2.12 -12.36; Cu 5.02 0.22 -12.32; Cu -5.09 0.22 -12.32"}, "run_times": ["relaxations with the learned potential PET-MAD, which propose the guest's sites, 3 runs (108 to 147 atoms): 88 to 372 s each on 16 vCPUs (AMD EPYC).", "r²SCAN relaxation, 4 runs (108 to 109 atoms): 95 to 343 s each on 8 vCPUs (AMD EPYC).", "r²SCAN single point, with a search for lower electronic states, in the DFT code, 7 runs (108 to 147 atoms): 36 to 220 s each on one H200.", "r²SCAN single point, with a search for lower electronic states, in the DFT code, 2 runs (108 to 147 atoms): 699 to 1,330 s each on 16 vCPUs (AMD EPYC, Intel Xeon).", "PBEsol stresses of the perfect crystal, for its lattice, in the DFT code (1 atoms): 4 s on 16 vCPUs (AMD EPYC).", "PBEsol single point, with a search for lower electronic states, in the DFT code, 2 runs (108 to 147 atoms): 367 to 542 s each on 16 vCPUs (AMD EPYC).", "PBEsol single point, with a search for lower electronic states, in the DFT code, 4 runs (108 to 147 atoms): 22 to 85 s each on one H200.", "RPBE stresses of the perfect crystal, for its lattice, in the DFT code (1 atoms): 5 s on 16 vCPUs (AMD EPYC).", "RPBE single point, with a search for lower electronic states, in the DFT code, 2 runs (108 to 147 atoms): 314 to 888 s each on 16 vCPUs (AMD EPYC, Intel Xeon).", "RPBE single point, with a search for lower electronic states, in the DFT code, 2 runs (108 to 148 atoms): 30 to 53 s each on one H100.", "r²SCAN relaxation, in which at least one calculation stopped for want of memory, 8 runs: 510 to 2,167 s each on 8 vCPUs (AMD EPYC, Intel Xeon).", "r²SCAN relaxation, 6 runs (147 to 148 atoms): 336 to 634 s each on 16 vCPUs (AMD EPYC).", "r²SCAN relaxation, 8 runs (147 atoms): 16 to 33 s each on one H200.", "RPBE single point, with a search for lower electronic states, in the DFT code, 3 runs (147 atoms): 36 to 85 s each on one H200.", "r²SCAN single point, with a search for lower electronic states, in the DFT code, in which at least one calculation stopped for want of memory (147 atoms): 4,611 s on 16 vCPUs (AMD EPYC).", "r²SCAN single point, with a search for lower electronic states, in the DFT code (148 atoms): 9,452 s on 32 vCPUs (Intel Xeon).", "r²SCAN relaxation, in which at least one calculation stopped for want of memory: 1,001 s on 16 vCPUs (Intel Xeon).", "r²SCAN relaxation (148 atoms): 45 s on one H100.", "r²SCAN single point, with a search for lower electronic states, in the DFT code (148 atoms): 121 s on one H100.", "PBEsol single point, with a search for lower electronic states, in the DFT code (148 atoms): 47 s on one H100."]}